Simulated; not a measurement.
{"formula": "Cu2GeTe2Se", "space_group": "Cmc2_1", "property": "orbital make-up of the electronic states", "method": {"name": "r²SCAN+rVV10, with Löwdin's projections of the states", "program": "our DFT code", "known_error": "In our tests on 61 crystals, our DFT code and VASP agreed within 0.05 eV on a centre and 1 point on a share nine times in ten, but another choice of orbitals often changes a share by 10 to 60% of itself, and typically moves a centre by 0.1 eV, or by 0.3 for an early metal's d and 0.7 for a metal's p."}, "notes": ["Our DFT code projects the states on free atoms' orbitals, made orthogonal by Löwdin's method, and our own script averages over energy, so counts and shares are approximate.", "A shell's centre is the mean energy of the middle 80% of its filled states, over all its element's atoms, and its marks are the means around their 10% and 90% points. Its count includes its share of the bonds, so a formally empty shell has one too.", "Energies are from the Fermi level, and states are counted down to −12 eV, or −17 for Ge 4s, Ge 4p, Te 5s, Te 5p and Se 4p. A shell may have gaps between its marks, so its centre is a mean and needn't be a level. Weight in a distant band can pull a mark far out, and the centre too.", "Densities of states are of both spins, and are converged to about 5%, except beside narrow peaks and in dips. Those at the Fermi level are averaged over about 0.1 eV, so beside a steep edge they take in its tail.", "The rest of the states lies in shells that aren't named, such as most elements' outer s, or in no orbital, as between the atoms. Most metals' empty p shells aren't projected on, so their neighbours' counts and shares take in part of that weight.", "These states are calculated without spin–orbit coupling, which would split Se 4p and Te 5p.", "The remaining notes are on the crystal's structure and ground state.", "r²SCAN+rVV10 puts Cu's and Ag's filled d levels too high, so such a compound's gap is typically 0.6 to 1.1 eV too narrow, and can close."], "structure": {"cell": {"a": 12.38, "b": 7.05, "c": 6.774}, "sites": [["Cu", "8b", 0.1579, 0.1754, 0], ["Ge", "4a", 0, 0.3412, 0.4982], ["Te", "8b", 0.1693, 0.1661, 0.6251], ["Se", "4a", 0, 0.3291, 0.1227]], "relaxed_in": "r²SCAN+rVV10", "starting_structure": "a calculated one from the Alexandria database"}, "values": {"filled_shells": {"Cu 3d": {"electrons_per_atom": 9.8, "centre_eV": -2.6, "lower_mark_eV": -3.9, "upper_mark_eV": -1.4}, "Ge 4s": {"electrons_per_atom": 1.5, "centre_eV": -9.72, "lower_mark_eV": -14.1, "upper_mark_eV": -4.8}, "Ge 4p": {"electrons_per_atom": 2.3, "centre_eV": null, "lower_mark_eV": null, "upper_mark_eV": -1.7}, "Te 5s": {"electrons_per_atom": 1.8, "centre_eV": -11.84, "lower_mark_eV": -12.7, "upper_mark_eV": -6.6}, "Te 5p": {"electrons_per_atom": 4.5, "centre_eV": -3.38, "lower_mark_eV": -5.8, "upper_mark_eV": -0.8}, "Se 4p": {"electrons_per_atom": 4.5, "centre_eV": -4.52, "lower_mark_eV": -7.1, "upper_mark_eV": -1.5}}, "states_at_the_fermi_level_per_eV_per_atom": 0.058, "mean_states_per_eV_per_atom_in_ranges_from_the_fermi_level": {"−1.5 to 0 eV": 0.55, "−0.3 to 0 eV": 0.18, "0 to 0.3 eV": 0.1, "0 to 1.5 eV": 0.22}, "shares_at_the_fermi_level_percent": {"Te 5p": 42, "Cu 3d": 23, "Se 4p": 16, "Ge 4s": 8, "Ge 4p": 5, "Te 5s": 1, "the rest": 6}, "states_at_the_fermi_level_per_eV_per_atom_of_its_element": {"Cu 3d": 0.04, "Ge 4s": 0.026, "Ge 4p": 0.017, "Te 5s": 0.001, "Te 5p": 0.074, "Se 4p": 0.056}}, "ground_state": {"method": "r²SCAN+rVV10", "program": "our DFT code", "energy_above_hull_meV_per_atom": 48, "magnetic_order": "none"}, "notes_on_the_results": {"notes": ["Part of Ge 4p lies far down, among the s bands, which pull its lower mark down to −13.0 eV, and can pull its centre too, which comes out at −5.43 eV, so neither is given as a value.", "Within 1.5 eV of the Fermi level the density of states, per eV and atom and averaged over about 0.1 eV, is highest (0.88) at the lower end of that range. Unaveraged, it is under 0.002, as in a gap or a very light band, from about +1.12 to +1.53 eV."]}, "run_times": {"this_property": ["Our DFT code, r²SCAN+rVV10 single point with density of states (12 atoms, 6×6×6 k-mesh, 1,210-point k-mesh for the density of states): 83 s on 16 vCPUs (AMD EPYC)."]}}